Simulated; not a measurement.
{"formula": "Y2Ru", "space_group": "I4/mcm", "property": "electron–phonon coupling and superconductivity", "method": {"name": "Harmonic phonons and their coupling to the electrons by linear response in r²SCAN, without spin–orbit coupling, and then the isotropic Eliashberg equations, with an assumed μ* of 0.13, the conventional value (arXiv:cond-mat/9604124), which we take at the phonons' root mean square energy", "program": "dft", "known_error": "In our tests on 39 superconductors it gave 0.3 to 5.5 times the measured transition temperature, and typically 1.3 times, on 20 its λ was typically 1.5 times the value inferred from experiment, and a few metals that hardly superconduct, or don't, got transitions of up to 12 K."}, "notes": ["The mesh of phonons stands for a supercell 12 Å wide. The electrons' smearing of 0.4 eV, with which the phonons were calculated, can hide a weak charge-density wave. For the sums over the Fermi surface, the phonons and their coupling were interpolated onto a much denser mesh.", "A transition temperature of zero means that none was found down to 0.1 K.", "Our own script gets the gap at 0 K, which is Δ and not 2Δ, from the isotropic transition by Mitrović's fit, the coherence length from that gap, and the penetration depth from λ and the plasma energy, as means over directions for a crystal without defects."], "caution": "Some of these results are doubtful; see the notes after them.", "structure": {"cell": {"a": 6.782, "c": 6.372}, "sites": [["Y", "8h", 0.1837, 0.6837, 0], ["Ru", "4a", 0, 0, 0.25]], "relaxed_in": "r²SCAN", "starting_structure": "a calculated one from the Alexandria database"}, "values": {"electron_phonon_coupling_lambda": 0.38, "lambda_by_the_element_that_moves": {"Y": 0.26, "Ru": 0.12}, "three_lowest_branches_share_of_lambda_percent": 37, "most_strongly_coupled_share_of_the_zone_that_gives_half_of_lambda_percent": 38, "superconducting_temperature_K": 0.13, "superconducting_temperature_at_other_mu_star_K": {"0.10": 0.33, "0.16": 0}, "superconducting_temperature_anisotropic_K": 0.12, "superconducting_temperature_by_mcmillans_formula_K": 0.15, "superconducting_temperature_by_allen_and_dynes_formula_K": 0.15, "superconducting_gap_meV": 0.019, "london_penetration_depth_nm": 70, "coherence_length_nm": 3400, "sommerfeld_coefficient_with_phonon_enhancement_mJ_per_K2_per_mol_of_formula_units": 5.5, "states_of_both_spins_at_fermi_level_per_eV_per_atom": 0.56, "plasma_energy_eV": 3.3, "root_mean_square_fermi_speed_1e6_m_per_s": 0.43, "coupling_weighted_logarithmic_mean_phonon_energy_meV": 10, "coupling_weighted_root_mean_square_phonon_energy_meV": 12, "lambda_times_mean_square_phonon_energy_meV2": 57, "phonon_energy_below_which_half_of_lambda_lies_meV": 11, "highest_phonon_energy_meV": 24}, "ground_state": {"method": "r²SCAN", "program": "dft", "energy_above_hull_meV_per_atom": 30, "magnetic_order": "none"}, "notes_on_the_results": {"notes": ["The density of states is averaged over much less than 0.1 eV, and a mean over that range differs from it.", "The anisotropic transition temperature is from equations that let the gap vary over the Fermi surface, and follow the density of states away from the Fermi level. At a quarter of that temperature, the middle 90% of the states at the Fermi level have gaps of 0.014 to 0.023 meV, a spread of 50% of their mean. With a transition under 1 K, that spread is unsure, and isn't among the values.", "With an eighth of the points on the mesh for the Fermi surface, λ comes out within 1%, and the transition within 0.1 K. The full mesh's density of states is within 3% of the converged one. The phonons' own mesh wasn't refined."]}, "run_times": {"this_property": ["r²SCAN single point, 2 runs (6 atoms): 4 s (4×4×4 k-mesh) and 7 s (576 k-points) on 4 vCPUs (AMD EPYC).", "r²SCAN relaxation (6 atoms, 256 k-points, 2 steps): 6 s on 4 vCPUs (AMD EPYC).", "r²SCAN DFPT electron–phonon coupling with its ground state, Boltzmann resistivity and Eliashberg equations (6 atoms, 6×6×6 k-mesh, 2×2×2 q-mesh, 18×18×18 fine k- and q-mesh): 21 min on 16 vCPUs (Intel Xeon).", "Together these used 5.6 vCPU-hours."]}}